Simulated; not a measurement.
{"formula": "GdRhSi", "space_group": "Pnma", "property": "electric field gradients and quadrupole couplings", "method": {"name": "r²SCAN", "program": "dft", "known_error": "In our tests on 74 crystals, none a known magnet or with a U, 83 quadrupole couplings lay typically 10% from the measured ones, but small ones can be far off, and in four salts with nearly degenerate d orbitals Fe's Mössbauer splittings were mostly 1.6 to 3 times too large."}, "notes": ["The gradients are for atoms at rest. Vzz is the tensor's principal value of largest size. A coupling is the size of eQVzz/h, for the isotope's tabulated quadrupole moment Q (Stone, IAEA, INDC(NDS)-0833, 2021).", "Spin–orbit coupling is left out, which can move the gradients at and beside Gd. In our tests it moved some heavy elements' by next to nothing, and Bi's in Bi₂Se₃ by over half.", "The gradient at Gd is less sure than the known error says: in our tests on three metals, Gd's was 0.4 to 1.6 times the measured one.", "The remaining notes are on the crystal's structure and ground state.", "r²SCAN can choose the wrong magnetic order in a metal."], "caution": "Some of these results are doubtful; see the notes after them.", "values": {"sites": {"Gd": {"Vzz_1e21_V_per_m2": 6.98, "asymmetry": 0.3, "Vzz_axis": "towards a neighbouring Si", "isotope": "155Gd", "quadrupole_coupling_size_MHz": 214, "highest_NQR_line_MHz": 109}, "Rh": {"Vzz_1e21_V_per_m2": 4.34, "asymmetry": 0.37}, "Si": {"Vzz_1e21_V_per_m2": 1.81, "asymmetry": 0.44}}}, "structure": {"cell": {"a": 7.032, "b": 4.288, "c": 7.253}, "sites": [["Gd", "4c", 0.0066, 0.25, 0.1841], ["Rh", "4c", 0.3519, 0.25, 0.9293], ["Si", "4c", 0.1988, 0.25, 0.6048]], "relaxed_in": "r²SCAN", "starting_structure": "a calculated one from the Open Quantum Materials Database"}, "ground_state": {"method": "r²SCAN", "program": "dft", "energy_above_hull_meV_per_atom": 16, "magnetic_order": "antiferromagnetic", "kind_of_order_is_decided_in_this_method": false}, "notes_on_the_results": {"notes": ["At Rh and Si, a coarser mesh of k-points may change the gradient by up to a quarter, or by 0.04 × 10²¹ V/m² where it is small.", "The gradients are those of the magnetic state, whose order, uneven filling of the orbitals or slight distortion can give a site a gradient or an asymmetry that the structure's symmetry forbids. Where it makes a site's atoms differ, the largest is given. Vzz runs from +6.52 to +6.98 at Gd and from +1.75 to +1.81 at Si. An NQR line leaves out the hyperfine field of that order, which would split it.", "The remaining notes are on the crystal's structure and ground state.", "Another structure of this formula, one built by analogy with a form of GdCoSi, in space group P4/nmm, lies 7 meV per atom below the crystal.", "The magnetic order is undecided, since the lowest states are too close to rank with confidence."]}, "run_times": {"this_property": ["r²SCAN single point with electric field gradients, 2 runs (24 atoms, spin-polarised): 3.0 min (216 k-points) and 5.0 min (440 k-points) on 16 vCPUs (AMD EPYC)."]}}